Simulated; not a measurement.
{"formula": "TiTe2", "space_group": "P-3m1", "property": "relaxed structure and ground state", "method": {"name": "r²SCAN", "program": "dft", "spin_orbit_shift_from": {"band gap": "r²SCAN+SOC", "formation energy": "r²SCAN+SOC"}, "in_general": "The crystal is relaxed with density functional theory in a plane-wave PAW code, using r²SCAN, a meta-GGA functional, with spin. DFT starts from a learned potential's guess (PET-MAD or PET-OMat) where that lies near the starting structure, and from the starting structure too where the guess goes far. A few collinear magnetic orders are tried wherever a moment survives, and the relaxation keeps the starting symmetry unless such an order lowers it. All this is at 0 K, for perfectly ordered crystals, without zero-point energy, spin–orbit coupling, a Hubbard U or long-range dispersion forces."}, "values": {"volume_Å3_per_atom": 28.83, "density_g_per_cm3": 5.82, "formation_energy_eV_per_atom": -0.827, "cohesive_energy_eV_per_atom": 3.9, "band_gap_eV": 0.0, "formation_energy_with_spin_orbit_eV_per_atom": -0.823, "band_gap_with_spin_orbit_eV": 0.0, "magnetic_order": "none"}, "structure": {"cell": {"a": 3.798, "c": 6.922}, "sites": [["Ti", "1a", 0, 0, 0], ["Te", "2d", "1/3", "2/3", 0.2456]], "relaxed_in": "r²SCAN", "starting_structure": "a measured one from the Crystallography Open Database", "before_relaxation": {"space_group": "P-3m1", "cell": {"a": 3.777, "c": 6.498}, "sites": [["Ti", "1a", 0, 0, 0], ["Te", "2d", "1/3", "2/3", 0.2628]]}}, "measured": ["Measured at an unlisted temperature: a = 3.777 Å and c = 6.498 Å (Arnaud and Chevreton, Journal of Solid State Chemistry, 1981; COD 1008063). The relaxed volume is 7.7% larger. In the measured cell, the relaxed fractional coordinates put every atom within 0.12 Å of its measured place."], "notes_on_the_results": {"notes": ["Relaxed TiTe₂: space group P-3m1, 3 atoms in the primitive cell, 28.83 Å³ per atom, 5.82 g/cm³", "Neighbours: Ti has 6 Te at 2.77 Å [TiTe₆ octahedron, angles 86 to 94°]. Te has 3 Ti at 2.77 Å. The shortest Ti–Ti distance is 3.80 Å.", "The strongest bonds, judged by their lengths, form layers, and the shortest contact between those is Te–Te at 4.15 Å.", "Formation energy: −0.827 eV per atom, from ω-Ti (space group P6/mmm, lower in r²SCAN than its usual form) and trigonal Te (space group P3_121).", "Magnetism: no moments. No lower state came from starting with parallel spins. The first, coarse run had moments, which died in the relaxation.", "Band gap (r²SCAN): none, so it is a metal. The density of states at the Fermi level, averaged over about 0.1 eV, is 0.39 per eV per atom.", "In r²SCAN it is a metal with spin–orbit coupling and without it. The coupling raises the density of states at the Fermi level by 0.03 per eV per atom, to 0.42.", "In r²SCAN the coupling raises the formation energy by 0.004 eV per atom, to −0.823."]}, "run_times": {"this_calculation": ["r²SCAN single point, 4 runs (3 atoms): from 3 s (405 k-points, light settings) to 5 s (405 k-points, spin-polarised, light settings) on 4 vCPUs (AMD EPYC), summing to 17 s.", "r²SCAN relaxation, 2 runs (3 atoms, 576 k-points, spin-polarised): 15 s (7 steps) and 19 s (9 steps) on 4 vCPUs (AMD EPYC).", "r²SCAN relaxation (3 atoms, 3,000 k-points, 4 steps): 10 s on 16 vCPUs (AMD EPYC).", "r²SCAN single point with band energies (3 atoms, 576 k-points, bands at 320 k-points): 7 s on 4 vCPUs (AMD EPYC).", "r²SCAN single point with density of states (3 atoms, 1,944 k-points): 10 s on 4 vCPUs (AMD EPYC).", "r²SCAN+SOC single point with density of states (3 atoms, 1,944 k-points): 10 s on 16 vCPUs (AMD EPYC).", "Together these used 9.9 vCPU-minutes."]}}